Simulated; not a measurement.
{"formula": "LaPtAl", "space_group": "P-62m", "property": "plasma frequency and Fermi velocity", "method": {"name": "r²SCAN", "program": "The DFT code and BoltzTraP2 26.3.1", "known_error": "In our tests on 28 metals, its plasma frequencies missed the measured ones by 13% in the median and were mostly too high, most of all in the magnets Fe and FeSn, at 1.7 and 2.6 times the measured."}, "notes": ["BoltzTraP2 interpolated the bands from 592 irreducible k-points. The sums over the Fermi surface are at 300 K, without spin–orbit coupling. The plasma frequency is Drude's, unscreened. All electrons are taken to have one mean free path λ, which isn't calculated. Correlations that make electrons heavier are left out."], "caution": "The crystal's structure or ground state is in some doubt; see the notes after the results.", "structure": {"cell": {"a": 7.322, "c": 4.235}, "sites": [["La", "3f", 0.4233, 0, 0], ["Pt", "1a", 0, 0, 0], ["Pt", "2d", "1/3", "2/3", 0.5], ["Al", "3g", 0.7769, 0, 0.5]], "relaxed_in": "r²SCAN", "starting_structure": "a calculated one from the Open Quantum Materials Database"}, "values": {"plasma_frequency_eV": 2.93, "rms_fermi_velocity_1e5_m_per_s": 3.38, "resistivity_times_mean_free_path_1e-16_ohm_m2": 21.8, "lowest_plasma_frequency_eV": 2.64, "highest_plasma_frequency_eV": 3.45, "resistivity_times_mean_free_path_along_best_axis_1e-16_ohm_m2": 16.0, "resistivity_times_mean_free_path_along_worst_axis_1e-16_ohm_m2": 26.8}, "ground_state": {"method": "r²SCAN", "program": "dft", "energy_above_hull_meV_per_atom": 13, "magnetic_order": "none"}, "notes_on_the_results": {"notes": ["The plasma frequency is 2.64 eV in the ab plane and 3.45 along c, with a root mean square of 2.93. On their own k-mesh, these sums have 0.63 states per eV and atom at the Fermi level.", "The resistivity times λ is 26.8 × 10⁻¹⁶ Ω m² in the ab plane and 16.0 along c, with a harmonic mean of 21.8.", "The remaining notes are on the crystal's structure and ground state.", "The crystal lies 13 meV per atom above another structure of this formula, one from the Materials Project in space group Pnma."]}, "run_times": {"this_property": ["r²SCAN single point with band energies, 2 runs (9 atoms, 243 k-points): 19 s (bands at 48 k-points) and 27 s (bands at 108 k-points) on 4 vCPUs (AMD EPYC).", "r²SCAN single point with band energies, 5 runs (9 atoms, 243 k-points): from 15 s (bands at 320 k-points) to 26 s (bands at 592 k-points) on 16 vCPUs (AMD EPYC), summing to 99 s.", "BoltzTraP2, band interpolation and Boltzmann transport, 4 runs (9 atoms, 6 bands): from 3 s (48 irreducible k-points) to 9 s (592 irreducible k-points) on 4 vCPUs (AMD EPYC), summing to 20 s.", "Together these used 31 vCPU-minutes."]}}